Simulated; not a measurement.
{"formula": "Cs4H2BrF", "space_group": "Imma", "property": "relaxed structure and formation energy", "method": {"name": "r²SCAN+rVV10", "program": "dft"}, "notes": ["A learned potential took the relaxation's first steps, and DFT finished it. No distortion of lower symmetry was looked for, except any that an order of spins or orbitals brings, so the crystal may be unstable against one.", "The hull is built from a list of measured and predicted phases of these elements, in the same method. Most of those were relaxed by a learned potential and then loosely by DFT, which in a few left the potential's cell as it was.", "The formation energy leaves out zero-point energy, which matters with so much hydrogen.", "A label such as Cs1 counts that element's sites, in the structure's order.", "The formation energy is relative to bcc Cs, H₂ molecules, solid Br₂ and F₂ molecules.", "Our list of phases has no other structure of this formula, so none was compared.", "The gap in r²SCAN+rVV10 is typically 20 to 30% too narrow, by our tests."], "values": {"formation_energy_eV_per_atom": -1.331, "energy_above_hull_meV_per_atom": 64, "cohesive_energy_eV_per_atom": 2.6, "band_gap_eV": 3.42, "gap_is_direct": false, "least_direct_gap_eV": 3.5, "density_g_per_cm3": 3.85, "volume_Å3_per_atom": 34.1, "magnetic_order": "none", "dimensions_of_bonding": 3, "is_polar": false, "nearest_neighbours_Å": {"Cs–F": 3.05, "Cs–H": 3.05, "Cs–Br": 3.44}, "neighbours": {"Cs1": "1 F at 3.05 Å, 3 H (2 at 3.05 and 1 at 3.50 Å) and 2 Br at 3.45 Å [CsFH₃Br₂ octahedron, uneven bonds, angles 82 to 98°]", "Cs2": "3 H (1 at 3.08 and 2 at 3.30 Å), 2 F at 3.18 Å and 1 Br at 3.44 Å [CsH₃F₂Br octahedron, uneven bonds, angles 86 to 94°]", "H1": "6 Cs (4 at 3.30 and 2 at 3.50 Å)", "H2": "6 Cs (4 at 3.05 and 2 at 3.08 Å)", "Br": "6 Cs (2 at 3.44 and 4 at 3.45 Å)", "F": "6 Cs (2 at 3.05 and 4 at 3.18 Å)"}, "lowest_mixture_of_other_formulas": [{"formula": "CsH", "space_group": "Pm-3m", "share_of_atoms": 0.5, "formation_energy_eV_per_atom": -0.3, "structure_is_from": "the Materials Project"}, {"formula": "CsBr", "space_group": "Pm-3m", "share_of_atoms": 0.25, "formation_energy_eV_per_atom": -2.06, "structure_is_from": "the Materials Project"}, {"formula": "CsF", "space_group": "Fm-3m", "share_of_atoms": 0.25, "formation_energy_eV_per_atom": -2.919, "structure_is_from": "the Materials Project"}], "energy_above_that_mixture_meV_per_atom": 64}, "structure": {"cell": {"a": 9.086, "b": 9.213, "c": 13.036}, "sites": [["Cs", "8h", 0, 0.0304, 0.2673], ["Cs", "8i", 0.2597, 0.25, 0.0136], ["H", "4a", 0, 0, 0], ["H", "4c", 0.25, 0.25, 0.25], ["Br", "4d", 0.25, 0.25, 0.75], ["F", "4b", 0, 0, 0.5]], "relaxed_in": "r²SCAN+rVV10", "before_relaxation": {"source": "a calculated one from the Alexandria database", "space_group": "Imma", "cell": {"a": 9.341, "b": 9.451, "c": 13.377}, "sites": [["Cs", "8h", 0, 0.0257, 0.2723], ["Cs", "8i", 0.2471, 0.25, 0.0114], ["H", "4a", 0, 0, 0], ["H", "4c", 0.25, 0.25, 0.25], ["Br", "4d", 0.25, 0.25, 0.75], ["F", "4b", 0, 0, 0.5]]}}, "notes_on_the_results": {"notes": ["The CsH in the mixture lies 7 meV per atom below a measured form, which is in space group Fm-3m (COD 9008622).", "No moments survive from a start with parallel spins.", "The band gap is indirect, from the zone-boundary point k = (0.5, 0, 0.5) to the zone-boundary point k = (0, 0.5, 0.5). The least direct gap lies at a point near k = (0, 0.43, 0.43). Here k is in the reciprocal axes of the conventional cell."], "on_the_method": {"known_error": "On compounds with a large volume per atom in our tests, it missed measured formation enthalpies by 0.06 eV per atom and volumes by 1.7% on average. Its competing phases and elements may have used any of our builds. Put on one zero, their energies agreed within 0.13 meV per atom in nine of ten, but about one magnetic run in fifty ended in another state."}}, "run_times": {"relaxation_and_ground_state": ["The learned potential PET-MAD, first guess at the structure, which DFT may not use (16 atoms): 11 s on 4 vCPUs (AMD EPYC).", "r²SCAN+rVV10 single point (16 atoms, 16 k-points, spin-polarised): 15 s on 4 vCPUs (Intel Xeon).", "r²SCAN+rVV10 relaxation, 2 runs (16 atoms): 11 s (16 k-points, 5 steps) and 12 s (72 k-points, 2 steps) on 16 vCPUs (Intel Xeon).", "r²SCAN+rVV10 single point with band energies, 2 runs (16 atoms, 16 k-points): 10 s (bands at 45 k-points) and 13 s (bands at 57 k-points) on 16 vCPUs (Intel Xeon).", "r²SCAN+rVV10 single point with band energies (16 atoms, 16 k-points, bands at 11 k-points): 15 s on 4 vCPUs (Intel Xeon).", "Together these used 15 vCPU-minutes."]}}